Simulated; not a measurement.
{"formula": "SrBiSe3", "space_group": "P2_12_12_1", "property": "Bader charges", "method": {"name": "r²SCAN+rVV10, with Bader's analysis of the density", "program": "our DFT code", "known_error": "In our tests on over 100 crystals, our DFT code's and VASP's mean charges of an element differed by 0.01 e in the median, and by about 0.3 e at most, in perchlorates, where our DFT code's match a calculation with all the electrons."}, "notes": ["Sites are numbered by element in the order of the structure's list, and are given only where an element's atoms differ by 0.05 e or more.", "A Bader charge is not an oxidation state: in a salt it's usually smaller, and in an alloy it also counts how the atoms share the space.", "Our own script averages the atoms' charges, and gives any maximum of the density on a bond between two like atoms of a non-metal or metalloid to those atoms.", "The values leave out spin–orbit coupling.", "The remaining notes are on the crystal's structure and ground state.", "The ground state's band edges weren't searched for again with spin–orbit coupling, so its gap with that may be too wide. The ground state's two gaps alone don't show whether spin–orbit coupling has inverted the bands.", "Without spin–orbit coupling, the gap in r²SCAN+rVV10 of a compound of Pb, Bi or Po can be far wider than the real one, as it is in PbTe and Bi₂Te₃.", "With spin–orbit coupling a gap in r²SCAN+rVV10 is usually too narrow, unless the bands are inverted, so it needn't be nearer the real one than the gap without."], "structure": {"cell": {"a": 4.228, "b": 15.819, "c": 33.517}, "sites": [["Sr", "4a", 0.1975, 0.0332, 0.0768], ["Sr", "4a", 0.2292, 0.9609, 0.2073], ["Sr", "4a", 0.226, 0.1182, 0.9533], ["Sr", "4a", 0.2403, 0.1866, 0.8266], ["Bi", "4a", 0.228, 0.7997, 0.7722], ["Bi", "4a", 0.2265, 0.7007, 0.8903], ["Bi", "4a", 0.2264, 0.5533, 0.1393], ["Bi", "4a", 0.2271, 0.6296, 0.0153], ["Se", "4a", 0.0989, 0.3061, 0.9079], ["Se", "4a", 0.2019, 0.6368, 0.2763], ["Se", "4a", 0.2056, 0.7576, 0.166], ["Se", "4a", 0.2059, 0.8324, 0.0485], ["Se", "4a", 0.2141, 0.5395, 0.8631], ["Se", "4a", 0.2134, 0.4683, 0.9916], ["Se", "4a", 0.2156, 0.8984, 0.9281], ["Se", "4a", 0.2254, 0.3932, 0.1146], ["Se", "4a", 0.2243, 0.9795, 0.8083], ["Se", "4a", 0.2373, 0.167, 0.1474], ["Se", "4a", 0.2426, 0.639, 0.7405], ["Se", "4a", 0.2551, 0.7724, 0.5364]], "relaxed_in": "r²SCAN+rVV10", "starting_structure": "a calculated one from the Materials Project"}, "values": {"mean_charges_e": {"Sr": 1.52, "Bi": 1.11, "Se": -0.88}, "charges_of_unlike_sites_e": {"Se1": -0.27, "Se2": -0.89, "Se3": -0.91, "Se4": -0.94, "Se5": -1.14, "Se6": -1.11, "Se7": -0.9, "Se8": -1.11, "Se9": -0.82, "Se10": -0.61, "Se11": -1.17, "Se12": -0.63}, "mean_basin_volumes_Å3": {"Sr": 19.1, "Bi": 24.7, "Se": 32.1}}, "ground_state": {"method": "r²SCAN+rVV10", "program": "our DFT code", "energy_above_hull_meV_per_atom": 0, "magnetic_order": "none"}, "run_times": {"this_property": ["Our DFT code, r²SCAN+rVV10 single point with Bader charges (80 atoms, 20 k-points): 5.2 min on 16 vCPUs (AMD EPYC)."]}}